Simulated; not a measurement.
{"formula": "LaMnSbO6", "space_group": "P312", "property": "magnetic ground state among collinear orders", "method": {"name": "r²SCAN+U (U = 1.7 eV on Mn)", "program": "dft", "known_error": "On oxides and halides with a U in our tests, it told rightly whether a magnet has a net moment or is an antiferromagnet in 158 of 184, missed measured ordered moments by 0.3 μB on average, and gave an order to 10 of 11 that really have none. Its competing phases and elements may have used one too. Put on one zero, their energies agreed within 0.13 meV per atom in nine of ten, but about one magnetic run in fifty ended in another state."}, "notes": ["The moments are spins alone, and a site's is that within a sphere whose radius is about 0.4 of its atom's shortest bond.", "The values with spin–orbit coupling rest on a further run, with no atom moved and the spins started along c. All the others leave it out.", "In our tests on oxides, the gap in r²SCAN with a U missed measured ones by 0.5 eV on average, and was about as often too wide as too narrow."], "caution": "Some of these results are doubtful; see the notes after them.", "values": {"magnetic_order": "antiferromagnetic", "kind_of_order_is_decided_in_this_method": true, "net_moment_μB_per_formula_unit": 0.0, "site_moments_μB": {"Mn": [2.63, -2.63]}, "with_spin_orbit": {"sizes_of_spin_moments_μB": {"Mn": 2.63}}, "without_it_on_the_same_k_points": {"sizes_of_spin_moments_μB": {"Mn": 2.63}}, "list_of_orders": [{"order": "the ground state's order (spins opposed in 2/3 of the Mn–Mn pairs at 5.13 Å and all at 5.23 Å)", "energy_meV_per_magnetic_atom": -1.7}, {"order": "spins opposed in 2/3 of the Mn–Mn pairs at 5.13 Å and half at 5.23 Å", "energy_meV_per_magnetic_atom": -1.6}, {"order": "spins opposed in 2/3 of the Mn–Mn pairs at 5.13 Å and none at 5.23 Å", "energy_meV_per_magnetic_atom": -1.6}, {"order": "spins opposed in none of the Mn–Mn pairs at 5.13 Å and all at 5.23 Å", "energy_meV_per_magnetic_atom": -0.3}, {"order": "parallel spins", "energy_meV_per_magnetic_atom": 0}]}, "structure": {"cell": {"a": 5.13, "c": 5.225}, "sites": [["La", "1a", 0, 0, 0], ["Mn", "1d", "1/3", "2/3", 0.5], ["Sb", "1f", "2/3", "1/3", 0.5], ["O", "6l", 0.0107, 0.379, 0.2926]], "relaxed_in": "r²SCAN+U (U = 1.7 eV on Mn)", "starting_structure": "a calculated one, made by putting other elements into a structure from the Materials Project or the Crystallography Open Database and relaxing it with the learned potential PET-OMat"}, "ground_state": {"method": "r²SCAN+U", "program": "dft", "energy_above_hull_meV_per_atom": 0}, "notes_on_the_results": {"notes": ["By their coarse meshes of k-points, the list's energies can be several meV off.", "Spins are opposed in 2/3 of the Mn–Mn pairs at 5.13 Å and in all at 5.23 Å. The spins form alternating (101) layers, 3.4 Å apart.", "This is the lowest state found from six collinear starts. The list's distances and energies, per Mn, are from rougher runs with fewer k-points, on the structure relaxed from parallel spins. With the full k-points, and relaxed only where that promised a gain, this state lies 1.7 meV per Mn below parallel spins. Relaxing this order promised next to no gain, so its structure is the one to which the parallel start relaxed. The list leaves out the state without moments, which lies at +3409."]}}